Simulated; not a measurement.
{"formula": "RbScF4", "space_group": "Cmcm", "property": "orbital make-up of the electronic states", "method": {"name": "r²SCAN, with Löwdin's projections of the states", "program": "our DFT code", "known_error": "In our tests on 61 crystals, our DFT code and VASP agreed within 0.05 eV on a centre and 1 point on a share nine times in ten, but another choice of orbitals often changes a share by 10 to 60% of itself, and typically moves a centre by 0.1 eV, or by 0.3 for an early metal's d and 0.7 for a metal's p."}, "notes": ["Our DFT code projects the states on free atoms' orbitals, made orthogonal by Löwdin's method, and our own script averages over energy, so counts and shares are approximate.", "A shell's centre is the mean energy of the middle 80% of its filled states, over all its element's atoms, and its marks are the means around their 10% and 90% points. Its count includes its share of the bonds, so a formally empty shell has one too.", "What a shell has below the lowest energy that is counted, as in the 2s bands of N, O and F, is left out, so its count can be short.", "Energies are from the valence-band top, and states are counted down to −12 eV, or −17 for Rb 4p. A shell may have gaps between its marks, so its centre is a mean and needn't be a level. Weight in a distant band can pull a mark far out, and the centre too.", "The shares of the highest filled and the lowest empty state are means over any states that are degenerate with them. Those within 0.3 eV can differ, since a flatter band nearby can outweigh that state.", "The rest of the states lies in shells that aren't named, such as most elements' outer s, or in no orbital, as between the atoms. Most metals' empty p shells aren't projected on, so their neighbours' counts and shares take in part of that weight.", "The d shell of Sc is wide enough to take in part of the neighbours' states, so its weight in the filled states can be too high.", "These states are calculated without spin–orbit coupling, which would split Rb 4p.", "The remaining notes are on the crystal's structure and ground state.", "The gap of a halide in r²SCAN is typically 25 to 35% too narrow, by our tests."], "structure": {"cell": {"a": 4.12, "b": 16.328, "c": 6.301}, "sites": [["Rb", "4c", 0, 0.3239, 0.25], ["Sc", "4c", 0, 0.0824, 0.25], ["F", "4a", 0, 0, 0], ["F", "4c", 0, 0.5754, 0.25], ["F", "8f", 0, 0.1691, 0.0362]], "relaxed_in": "r²SCAN", "starting_structure": "a calculated one from the Alexandria database"}, "values": {"filled_shells": {"Rb 4p": {"electrons_per_atom": 6.0, "centre_eV": -6.34, "lower_mark_eV": -6.5, "upper_mark_eV": -6.0}, "Sc 3d": {"electrons_per_atom": 1.0, "centre_eV": -2.03, "lower_mark_eV": -2.9, "upper_mark_eV": -1.0}, "F 2p": {"electrons_per_atom": 5.6, "centre_eV": -1.27, "lower_mark_eV": -2.6, "upper_mark_eV": -0.3}}, "shares_within_0.3_eV_of_the_valence_band_top_percent": {"F 2p": 98, "the rest": 2}, "shares_within_0.3_eV_of_the_conduction_band_bottom_percent": {"Sc 3d": 93, "F 2p": 5, "the rest": 2}, "shares_of_the_highest_filled_state_percent": {"F 2p": 98, "the rest": 2}, "shares_of_the_lowest_empty_state_percent": {"Sc 3d": 96, "F 2p": 3, "the rest": 1}}, "ground_state": {"method": "r²SCAN", "program": "our DFT code", "energy_above_hull_meV_per_atom": 19, "magnetic_order": "none"}, "notes_on_the_results": {"notes": ["The highest energy at which Rb 4p holds most of the states is −6.12 eV, and the next band begins 2.85 eV above that.", "The remaining notes are on the crystal's structure and ground state.", "Another structure of this formula, one from the Materials Project in space group Cmcm too but with its atoms arranged differently, lies 11 meV per atom below the crystal."]}, "run_times": {"this_property": ["Our DFT code, r²SCAN single point with density of states (12 atoms, 196 k-points, 1,764-point k-mesh for the density of states): 38 s on 16 vCPUs (Intel Xeon)."]}}